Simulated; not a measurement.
{"series": "Dopants on 3.7% of the Ti sites of cubic SrTiO₃ (6.2×10²⁰ cm⁻³)", "what_changes": "the dopant", "about": "These values are gathered from the members' own records, and the series may have further members that aren't given here. A pair of members is compared in the methods that have both. The methods disagree on it if two put it in opposite orders, each by more than any stated margin, and it's otherwise too close to tell if one is within that margin. Signs are counted likewise. A percentage is null where the mean size is within the margin. Agreement between methods doesn't show that they're right.", "quantities": [{"quantity": "free electrons for each dopant, with holes negative", "methods_and_checks": ["Plane-wave PAW calculations in VASP 6.6.1 (our patched build) of ordered supercells with the undoped lattice, on r²SCAN's structures (with rVV10 in a layered host), with no spin–orbit coupling. Our own script unfolds their bands onto the host's."], "members": [{"member": "Si", "r²SCAN": 0.0, "TASK": 0.0, "LAK": 0.0}, {"member": "Ge", "r²SCAN": 0.0, "TASK": 0.0, "LAK": 0.0}, {"member": "Zr", "note": "Some starts went lower by distorting the host throughout the cell, and those forms weren't taken.", "r²SCAN": 0.0, "TASK": 0.0, "LAK": 0.0}, {"member": "Nb", "note": "Some starts went lower by distorting the host throughout the cell, and those forms weren't taken.", "r²SCAN": 1.0, "TASK": 1.0, "LAK": 1.0}, {"member": "Mo", "note": "It lowers its site's symmetry to the point group 4/mmm. Another site or form lies close, and the other methods might prefer it. In r²SCAN, TASK and LAK it has a moment. In r²SCAN its carriers are neither clearly free nor clearly bound. In r²SCAN, TASK and LAK a band edge isn't well defined.", "TASK": 0.0, "LAK": 0.0}, {"member": "Sn", "note": "Some starts went lower by distorting the host throughout the cell, and those forms weren't taken.", "r²SCAN": 0.0, "TASK": 0.0, "LAK": 0.0}, {"member": "Sb", "note": "Some starts went lower by distorting the host throughout the cell, and those forms weren't taken.", "r²SCAN": 1.0, "TASK": 1.0, "LAK": 1.0}, {"member": "Ce", "note": "Some starts went lower by distorting the host throughout the cell, and those forms weren't taken.", "r²SCAN": 0.0, "TASK": 0.0, "LAK": 0.0}, {"member": "Hf", "note": "Some starts went lower by distorting the host throughout the cell, and those forms weren't taken.", "r²SCAN": 0.0, "TASK": 0.0, "LAK": 0.0}, {"member": "Ta", "note": "Some starts went lower by distorting the host throughout the cell, and those forms weren't taken.", "r²SCAN": 1.0, "TASK": 1.0, "LAK": 1.0}, {"member": "W", "note": "In TASK and LAK it mixes so much with the band that its mass is rough.", "r²SCAN": 2.0, "TASK": 2.0, "LAK": 2.0}], "agreement": {"margin": 0.15, "all methods": {"on_each_member's_sign": {"agree": 4, "disagree": 0, "too_close_to_tell": 7}, "on_each_pair's_order": {"agree": 31, "disagree": 0, "too_close_to_tell": 24}}, "LAK against TASK": {"on_each_member's_sign": {"agree": 4, "disagree": 0, "too_close_to_tell": 7}, "on_each_pair's_order": {"agree": 31, "disagree": 0, "too_close_to_tell": 24}, "mean_difference": 0.0, "mean_absolute_difference_as_percent_of_the_mean_size": 0.0, "mean_absolute_difference_in_changes_between_members_as_percent_of_their_mean_size": 0.0}, "r²SCAN against TASK": {"on_each_member's_sign": {"agree": 4, "disagree": 0, "too_close_to_tell": 6}, "on_each_pair's_order": {"agree": 27, "disagree": 0, "too_close_to_tell": 18}, "mean_difference": 0.0, "mean_absolute_difference_as_percent_of_the_mean_size": 0.0, "mean_absolute_difference_in_changes_between_members_as_percent_of_their_mean_size": 0.0}}}, {"quantity": "the gap between the cell's own filled and empty bands, at the undoped lattice, in eV", "methods_and_checks": ["Plane-wave PAW calculations in VASP 6.6.1 (our patched build) of ordered supercells with the undoped lattice, on r²SCAN's structures (with rVV10 in a layered host), with no spin–orbit coupling. Our own script unfolds their bands onto the host's. It's over the k-points that were run, and counts the dopant's own bands. It's negative where they overlap, and isn't given where the carriers are clearly free or a band is partly filled."], "members": [{"member": "Si", "r²SCAN": 2.232, "TASK": 2.635, "LAK": 2.435}, {"member": "Ge", "r²SCAN": 2.294, "TASK": 2.711, "LAK": 2.501}, {"member": "Zr", "note": "Some starts went lower by distorting the host throughout the cell, and those forms weren't taken.", "r²SCAN": 2.314, "TASK": 2.74, "LAK": 2.524}, {"member": "Nb", "note": "Some starts went lower by distorting the host throughout the cell, and those forms weren't taken."}, {"member": "Mo", "note": "It lowers its site's symmetry to the point group 4/mmm. Another site or form lies close, and the other methods might prefer it. In r²SCAN, TASK and LAK it has a moment. In r²SCAN its carriers are neither clearly free nor clearly bound. In r²SCAN, TASK and LAK a band edge isn't well defined.", "TASK": 0.04, "LAK": 0.181}, {"member": "Sn", "note": "Some starts went lower by distorting the host throughout the cell, and those forms weren't taken.", "r²SCAN": 2.321, "TASK": 2.743, "LAK": 2.529}, {"member": "Sb", "note": "Some starts went lower by distorting the host throughout the cell, and those forms weren't taken."}, {"member": "Ce", "note": "Some starts went lower by distorting the host throughout the cell, and those forms weren't taken.", "r²SCAN": 2.327, "TASK": 2.753, "LAK": 2.537}, {"member": "Hf", "note": "Some starts went lower by distorting the host throughout the cell, and those forms weren't taken.", "r²SCAN": 2.313, "TASK": 2.738, "LAK": 2.523}, {"member": "Ta", "note": "Some starts went lower by distorting the host throughout the cell, and those forms weren't taken."}, {"member": "W", "note": "In TASK and LAK it mixes so much with the band that its mass is rough."}], "agreement": {"margin": 0.01, "all methods": {"on_each_member's_sign": {"agree": 7, "disagree": 0}, "on_each_pair's_order": {"agree": 17, "disagree": 0, "too_close_to_tell": 4}}, "LAK against TASK": {"on_each_member's_sign": {"agree": 7, "disagree": 0}, "on_each_pair's_order": {"agree": 17, "disagree": 0, "too_close_to_tell": 4}, "mean_difference": -0.161, "mean_absolute_difference_as_percent_of_the_mean_size": 8.6, "mean_absolute_difference_in_changes_between_members_as_percent_of_their_mean_size": 13.2}, "r²SCAN against TASK": {"on_each_member's_sign": {"agree": 6, "disagree": 0}, "on_each_pair's_order": {"agree": 11, "disagree": 0, "too_close_to_tell": 4}, "mean_difference": -0.42, "mean_absolute_difference_as_percent_of_the_mean_size": 15.4, "mean_absolute_difference_in_changes_between_members_as_percent_of_their_mean_size": 21.1}}}, {"quantity": "the change in the gap between the host's band edges, at the undoped lattice, in eV", "methods_and_checks": ["Plane-wave PAW calculations in VASP 6.6.1 (our patched build) of ordered supercells with the undoped lattice, on r²SCAN's structures (with rVV10 in a layered host), with no spin–orbit coupling. Our own script unfolds their bands onto the host's. None of these functionals has the carriers' dynamical screening, which narrows a real doped crystal's gap, and only the hybrid has part of their exchange. The gap's narrowing by carriers missed our check: for Si in β-Ga₂O₃ and Zn in GaAs, HSE06 gave only about 12% of that inferred from measurements, and the meta-GGAs about 5%. For 11 isovalent dopants in tetrahedral hosts and In₂O₃, HSE06's change of gap, with the lattice free, always had the measured sign, and a median error of 0.02 eV, or 18% (15 to 34% in the meta-GGAs). It missed our check on the differences between one host's dopants. The array's shape matters. For 147 dopants in two shapes of cell, scaled to one concentration, r²SCAN's change of gap differed by a median of 0.012 eV (28% of it), and for one in ten by over 0.04 eV, or more than its own size. The edges are the host's own, at R and at Γ, and each is the mean of any states that the dopant splits, at one k-point of the cell. Its own states, a split-off one or another valley may lie further into the gap."], "members": [{"member": "Si", "r²SCAN": -0.023, "TASK": -0.033, "LAK": -0.027}, {"member": "Ge", "r²SCAN": 0.015, "TASK": 0.01, "LAK": 0.014}, {"member": "Zr", "note": "Some starts went lower by distorting the host throughout the cell, and those forms weren't taken.", "r²SCAN": 0.035, "TASK": 0.037, "LAK": 0.037}, {"member": "Nb", "note": "Some starts went lower by distorting the host throughout the cell, and those forms weren't taken.", "r²SCAN": 0.052, "TASK": 0.06, "LAK": 0.051}, {"member": "Mo", "note": "It lowers its site's symmetry to the point group 4/mmm. Another site or form lies close, and the other methods might prefer it. In r²SCAN, TASK and LAK it has a moment. In r²SCAN its carriers are neither clearly free nor clearly bound. In r²SCAN, TASK and LAK a band edge isn't well defined."}, {"member": "Sn", "note": "Some starts went lower by distorting the host throughout the cell, and those forms weren't taken.", "r²SCAN": 0.042, "TASK": 0.04, "LAK": 0.043}, {"member": "Sb", "note": "Some starts went lower by distorting the host throughout the cell, and those forms weren't taken.", "r²SCAN": 0.109, "TASK": 0.117, "LAK": 0.11}, {"member": "Ce", "note": "Some starts went lower by distorting the host throughout the cell, and those forms weren't taken.", "r²SCAN": 0.052, "TASK": 0.054, "LAK": 0.054}, {"member": "Hf", "note": "Some starts went lower by distorting the host throughout the cell, and those forms weren't taken.", "r²SCAN": 0.034, "TASK": 0.035, "LAK": 0.036}, {"member": "Ta", "note": "Some starts went lower by distorting the host throughout the cell, and those forms weren't taken.", "r²SCAN": 0.074, "TASK": 0.086, "LAK": 0.078}, {"member": "W", "note": "In TASK and LAK it mixes so much with the band that its mass is rough.", "r²SCAN": 0.026, "TASK": 0.037, "LAK": 0.026}], "agreement": {"margin": 0.01, "all methods": {"on_each_member's_sign": {"agree": 9, "disagree": 0, "too_close_to_tell": 1}, "on_each_pair's_order": {"agree": 36, "disagree": 0, "too_close_to_tell": 9}}, "TASK against r²SCAN": {"on_each_member's_sign": {"agree": 9, "disagree": 0, "too_close_to_tell": 1}, "on_each_pair's_order": {"agree": 36, "disagree": 0, "too_close_to_tell": 9}, "mean_difference": 0.0027, "mean_absolute_difference_as_percent_of_the_mean_size": 13.2, "mean_absolute_difference_in_changes_between_members_as_percent_of_their_mean_size": 21.3}, "LAK against r²SCAN": {"on_each_member's_sign": {"agree": 10, "disagree": 0}, "on_each_pair's_order": {"agree": 37, "disagree": 0, "too_close_to_tell": 8}, "mean_difference": 0.0006, "mean_absolute_difference_as_percent_of_the_mean_size": 3.9, "mean_absolute_difference_in_changes_between_members_as_percent_of_their_mean_size": 6.4}}}, {"quantity": "the change in the gap once the lattice is free, in eV", "methods_and_checks": ["Plane-wave PAW calculations in VASP 6.6.1 (our patched build) of ordered supercells with the undoped lattice, on r²SCAN's structures (with rVV10 in a layered host), with no spin–orbit coupling. Our own script unfolds their bands onto the host's. None of these functionals has the carriers' dynamical screening, which narrows a real doped crystal's gap, and only the hybrid has part of their exchange. The gap's narrowing by carriers missed our check: for Si in β-Ga₂O₃ and Zn in GaAs, HSE06 gave only about 12% of that inferred from measurements, and the meta-GGAs about 5%. For 11 isovalent dopants in tetrahedral hosts and In₂O₃, HSE06's change of gap, with the lattice free, always had the measured sign, and a median error of 0.02 eV, or 18% (15 to 34% in the meta-GGAs). It missed our check on the differences between one host's dopants. The array's shape matters. For 147 dopants in two shapes of cell, scaled to one concentration, r²SCAN's change of gap differed by a median of 0.012 eV (28% of it), and for one in ten by over 0.04 eV, or more than its own size. The edges are the host's own, at R and at Γ, and each is the mean of any states that the dopant splits, at one k-point of the cell. Its own states, a split-off one or another valley may lie further into the gap. To that is added the undoped host's change of gap, in r²SCAN, under the strain that would free the doped cell."], "members": [{"member": "Si", "r²SCAN": -0.007, "TASK": -0.017, "LAK": -0.012}, {"member": "Ge", "r²SCAN": 0.022, "TASK": 0.016, "LAK": 0.021}, {"member": "Zr", "note": "Some starts went lower by distorting the host throughout the cell, and those forms weren't taken.", "r²SCAN": 0.02, "TASK": 0.021, "LAK": 0.021}, {"member": "Nb", "note": "Some starts went lower by distorting the host throughout the cell, and those forms weren't taken.", "r²SCAN": 0.043, "TASK": 0.051, "LAK": 0.043}, {"member": "Mo", "note": "It lowers its site's symmetry to the point group 4/mmm. Another site or form lies close, and the other methods might prefer it. In r²SCAN, TASK and LAK it has a moment. In r²SCAN its carriers are neither clearly free nor clearly bound. In r²SCAN, TASK and LAK a band edge isn't well defined."}, {"member": "Sn", "note": "Some starts went lower by distorting the host throughout the cell, and those forms weren't taken.", "r²SCAN": 0.032, "TASK": 0.03, "LAK": 0.032}, {"member": "Sb", "note": "Some starts went lower by distorting the host throughout the cell, and those forms weren't taken.", "r²SCAN": 0.101, "TASK": 0.109, "LAK": 0.102}, {"member": "Ce", "note": "Some starts went lower by distorting the host throughout the cell, and those forms weren't taken.", "r²SCAN": 0.018, "TASK": 0.02, "LAK": 0.021}, {"member": "Hf", "note": "Some starts went lower by distorting the host throughout the cell, and those forms weren't taken.", "r²SCAN": 0.022, "TASK": 0.022, "LAK": 0.023}, {"member": "Ta", "note": "Some starts went lower by distorting the host throughout the cell, and those forms weren't taken.", "r²SCAN": 0.065, "TASK": 0.077, "LAK": 0.068}, {"member": "W", "note": "In TASK and LAK it mixes so much with the band that its mass is rough.", "r²SCAN": 0.018, "TASK": 0.029, "LAK": 0.019}], "agreement": {"margin": 0.01, "all methods": {"on_each_member's_sign": {"agree": 9, "disagree": 0, "too_close_to_tell": 1}, "on_each_pair's_order": {"agree": 30, "disagree": 0, "too_close_to_tell": 15}}, "TASK against r²SCAN": {"on_each_member's_sign": {"agree": 9, "disagree": 0, "too_close_to_tell": 1}, "on_each_pair's_order": {"agree": 30, "disagree": 0, "too_close_to_tell": 15}, "mean_difference": 0.0024, "mean_absolute_difference_as_percent_of_the_mean_size": 17.2, "mean_absolute_difference_in_changes_between_members_as_percent_of_their_mean_size": 26.8}, "LAK against r²SCAN": {"on_each_member's_sign": {"agree": 9, "disagree": 0, "too_close_to_tell": 1}, "on_each_pair's_order": {"agree": 33, "disagree": 0, "too_close_to_tell": 12}, "mean_difference": 0.0004, "mean_absolute_difference_as_percent_of_the_mean_size": 4.6, "mean_absolute_difference_in_changes_between_members_as_percent_of_their_mean_size": 7.4}}}, {"quantity": "the lattice's mean linear strain over the dopants' density, in Å³", "methods_and_checks": [{"for": ["Si", "Ge", "Zr", "Nb", "Sn", "Sb", "Ce", "Hf", "Ta", "W"], "about": "r²SCAN in VASP 6.6.1 (our patched build): the stress of an ordered supercell, relaxed at the undoped lattice, over the host's stiffness. Against measured lattices, for 17 dopants in Si, Ge, diamond, GaAs, GaSb and two oxides, the median error in the strain over the dopants' density was 0.25 Å³, or 9%, with every sign right, which passed our check. In those oxides, Nb's in SrTiO₃ was 1% too large, and Sn's in In₂O₃ 37% too small. It has no layered host."}, {"for": ["Mo"], "about": "r²SCAN in VASP 6.6.1 (our patched build): the stress of an ordered supercell, relaxed at the undoped lattice, over the host's stiffness. Against measured lattices, for 17 dopants in Si, Ge, diamond, GaAs, GaSb and two oxides, the median error in the strain over the dopants' density was 0.25 Å³, or 9%, with every sign right, which passed our check. In those oxides, Nb's in SrTiO₃ was 1% too large, and Sn's in In₂O₃ 37% too small. It has no layered host. "}], "members": [{"member": "Si", "r²SCAN": -3.71}, {"member": "Ge", "r²SCAN": -1.64}, {"member": "Zr", "note": "Some starts went lower by distorting the host throughout the cell, and those forms weren't taken.", "r²SCAN": 3.79}, {"member": "Nb", "note": "Some starts went lower by distorting the host throughout the cell, and those forms weren't taken.", "r²SCAN": 2.12}, {"member": "Mo", "note": "It lowers its site's symmetry to the point group 4/mmm. Another site or form lies close, and the other methods might prefer it. In r²SCAN, TASK and LAK it has a moment. In r²SCAN its carriers are neither clearly free nor clearly bound. In r²SCAN, TASK and LAK a band edge isn't well defined.", "r²SCAN": 1.35}, {"member": "Sn", "note": "Some starts went lower by distorting the host throughout the cell, and those forms weren't taken.", "r²SCAN": 2.42}, {"member": "Sb", "note": "Some starts went lower by distorting the host throughout the cell, and those forms weren't taken.", "r²SCAN": 1.84}, {"member": "Ce", "note": "Some starts went lower by distorting the host throughout the cell, and those forms weren't taken.", "r²SCAN": 7.99}, {"member": "Hf", "note": "Some starts went lower by distorting the host throughout the cell, and those forms weren't taken.", "r²SCAN": 3.09}, {"member": "Ta", "note": "Some starts went lower by distorting the host throughout the cell, and those forms weren't taken.", "r²SCAN": 2.25}, {"member": "W", "note": "In TASK and LAK it mixes so much with the band that its mass is rough.", "r²SCAN": 1.77}]}, {"quantity": "the scattering potential for electrons, in eV Å³", "methods_and_checks": ["Plane-wave PAW calculations in VASP 6.6.1 (our patched build) of ordered supercells with the undoped lattice, on r²SCAN's structures (with rVV10 in a layered host), with no spin–orbit coupling. Our own script unfolds their bands onto the host's. The array folds host states near the conduction edge onto each other, and the dopant's self-consistent potential mixes them. The scattering potential is the root-mean-square matrix element between those that first become nearly level, about 0.04 eV from the edge and 0.54 Å⁻¹ apart, times the cell's volume. Where a second band is nearly level at the same wavevector, the mean includes the element with it too, which may be zero by symmetry. In the Born approximation the rate of scattering between them goes as its square. It isn't a mobility, and says nothing of scattering between other states. It's left out where the dopant mixes them strongly with further levels. It hasn't been checked against measurements."], "members": [{"member": "Si", "r²SCAN": 31.0, "TASK": 33.0, "LAK": 28.0}, {"member": "Ge", "r²SCAN": 43.0, "LAK": 42.0}, {"member": "Zr", "note": "Some starts went lower by distorting the host throughout the cell, and those forms weren't taken.", "r²SCAN": 43.0, "LAK": 44.0}, {"member": "Nb", "note": "Some starts went lower by distorting the host throughout the cell, and those forms weren't taken.", "r²SCAN": 28.0, "TASK": 28.0, "LAK": 30.0}, {"member": "Sb", "note": "Some starts went lower by distorting the host throughout the cell, and those forms weren't taken.", "r²SCAN": 38.0, "TASK": 36.0, "LAK": 36.0}, {"member": "Hf", "note": "Some starts went lower by distorting the host throughout the cell, and those forms weren't taken.", "r²SCAN": 44.0}, {"member": "Ta", "note": "Some starts went lower by distorting the host throughout the cell, and those forms weren't taken.", "r²SCAN": 8.0, "TASK": 5.0, "LAK": 7.0}, {"member": "W", "note": "In TASK and LAK it mixes so much with the band that its mass is rough.", "r²SCAN": 100.0, "TASK": 98.0, "LAK": 100.0}], "agreement": {"margin": 10.0, "all methods": {"on_each_member's_sign": {"agree": 6, "disagree": 0, "too_close_to_tell": 1}, "on_each_pair's_order": {"agree": 15, "disagree": 0, "too_close_to_tell": 6}}, "LAK against r²SCAN": {"on_each_member's_sign": {"agree": 6, "disagree": 0, "too_close_to_tell": 1}, "on_each_pair's_order": {"agree": 15, "disagree": 0, "too_close_to_tell": 6}, "mean_difference": -0.571, "mean_absolute_difference_as_percent_of_the_mean_size": 3.4, "mean_absolute_difference_in_changes_between_members_as_percent_of_their_mean_size": 6.9}, "TASK against r²SCAN": {"on_each_member's_sign": {"agree": 4, "disagree": 0, "too_close_to_tell": 1}, "on_each_pair's_order": {"agree": 7, "disagree": 0, "too_close_to_tell": 3}, "mean_difference": -1.0, "mean_absolute_difference_as_percent_of_the_mean_size": 4.4, "mean_absolute_difference_in_changes_between_members_as_percent_of_their_mean_size": 6.2}}}, {"quantity": "the Fermi level's depth into the conduction band, in eV", "methods_and_checks": ["Plane-wave PAW calculations in VASP 6.6.1 (our patched build) of ordered supercells with the undoped lattice, on r²SCAN's structures (with rVV10 in a layered host), with no spin–orbit coupling. Our own script unfolds their bands onto the host's. The rise of the absorption edge, or of the Fermi level over the valence edge, missed our check: for 10 donors in oxides and GaN, HSE06's was always above the measured one, by a median of 0.24 eV, or 82%, and the meta-GGAs' by 0.23 to 0.29 eV. It had the right order in 39 of the 41 pairs of one lab's samples that differ by over 0.05 eV. Between two shapes of cell, for 120 donors and acceptors in r²SCAN, the dopant's effect on the Fermi level differed by a median of 0.006 eV (2% of its depth), and for one in ten by over 0.04 eV (9%). Its effect on the mass differed by under 4% of the mass for nine in ten."], "members": [{"member": "Nb", "note": "Some starts went lower by distorting the host throughout the cell, and those forms weren't taken.", "r²SCAN": 0.114, "TASK": 0.106, "LAK": 0.111}, {"member": "Sb", "note": "Some starts went lower by distorting the host throughout the cell, and those forms weren't taken.", "r²SCAN": 0.108, "TASK": 0.099, "LAK": 0.105}, {"member": "Ta", "note": "Some starts went lower by distorting the host throughout the cell, and those forms weren't taken.", "r²SCAN": 0.113, "TASK": 0.105, "LAK": 0.11}, {"member": "W", "note": "In TASK and LAK it mixes so much with the band that its mass is rough.", "r²SCAN": 0.196, "TASK": 0.181, "LAK": 0.193}], "agreement": {"margin": 0.03, "all methods": {"on_each_member's_sign": {"agree": 4, "disagree": 0}, "on_each_pair's_order": {"agree": 3, "disagree": 0, "too_close_to_tell": 3}}, "TASK against r²SCAN": {"on_each_member's_sign": {"agree": 4, "disagree": 0}, "on_each_pair's_order": {"agree": 3, "disagree": 0, "too_close_to_tell": 3}, "mean_difference": -0.01, "mean_absolute_difference_as_percent_of_the_mean_size": 7.5, "mean_absolute_difference_in_changes_between_members_as_percent_of_their_mean_size": 8.3}, "LAK against r²SCAN": {"on_each_member's_sign": {"agree": 4, "disagree": 0}, "on_each_pair's_order": {"agree": 3, "disagree": 0, "too_close_to_tell": 3}, "mean_difference": -0.003, "mean_absolute_difference_as_percent_of_the_mean_size": 2.3, "mean_absolute_difference_in_changes_between_members_as_percent_of_their_mean_size": 0.0}}}, {"quantity": "the electrons' optical mass, in free electron masses", "methods_and_checks": ["Plane-wave PAW calculations in VASP 6.6.1 (our patched build) of ordered supercells with the undoped lattice, on r²SCAN's structures (with rVV10 in a layered host), with no spin–orbit coupling. Our own script unfolds their bands onto the host's. The masses missed our check against measured plasma energies: for 10 pairs of host and dopant, HSE06's median error was 32%, and the meta-GGAs' 19 to 34%. In HSE06, Mo in In₂O₃ got no mass, and counts as a miss. P in Ge was within 1%, Sn in In₂O₃ about 10% too light, C in GaAs 45% too heavy, and Nb in SrTiO₃ 65% too light. Two labs' masses for Al in ZnO themselves differ by a factor of 1.8. Between two shapes of cell, for 120 donors and acceptors in r²SCAN, the dopant's effect on the Fermi level differed by a median of 0.006 eV (2% of its depth), and for one in ten by over 0.04 eV (9%). Its effect on the mass differed by under 4% of the mass for nine in ten."], "members": [{"member": "Nb", "note": "Some starts went lower by distorting the host throughout the cell, and those forms weren't taken.", "r²SCAN": 0.698, "TASK": 0.723, "LAK": 0.729}, {"member": "Sb", "note": "Some starts went lower by distorting the host throughout the cell, and those forms weren't taken.", "r²SCAN": 0.726, "TASK": 0.75, "LAK": 0.76}, {"member": "Ta", "note": "Some starts went lower by distorting the host throughout the cell, and those forms weren't taken.", "r²SCAN": 0.708, "TASK": 0.735, "LAK": 0.741}, {"member": "W", "note": "In TASK and LAK it mixes so much with the band that its mass is rough.", "r²SCAN": 0.719, "TASK": 0.762, "LAK": 0.75}], "agreement": {"margin": 0.06, "all methods": {"on_each_member's_sign": {"agree": 4, "disagree": 0}, "on_each_pair's_order": {"agree": 0, "disagree": 0, "too_close_to_tell": 6}}, "TASK against r²SCAN": {"on_each_member's_sign": {"agree": 4, "disagree": 0}, "on_each_pair's_order": {"agree": 0, "disagree": 0, "too_close_to_tell": 6}, "mean_difference": 0.0298, "mean_absolute_difference_as_percent_of_the_mean_size": 4.2, "mean_absolute_difference_in_changes_between_members_as_percent_of_their_mean_size": null}, "LAK against r²SCAN": {"on_each_member's_sign": {"agree": 4, "disagree": 0}, "on_each_pair's_order": {"agree": 0, "disagree": 0, "too_close_to_tell": 6}, "mean_difference": 0.0323, "mean_absolute_difference_as_percent_of_the_mean_size": 4.5, "mean_absolute_difference_in_changes_between_members_as_percent_of_their_mean_size": null}}}, {"quantity": "the electrons' optical mass over that of the undoped host's rigid bands with as many, less one, in %", "methods_and_checks": ["Plane-wave PAW calculations in VASP 6.6.1 (our patched build) of ordered supercells with the undoped lattice, on r²SCAN's structures (with rVV10 in a layered host), with no spin–orbit coupling. Our own script unfolds their bands onto the host's. Between two shapes of cell, for 120 donors and acceptors in r²SCAN, the dopant's effect on the Fermi level differed by a median of 0.006 eV (2% of its depth), and for one in ten by over 0.04 eV (9%). Its effect on the mass differed by under 4% of the mass for nine in ten."], "members": [{"member": "Nb", "note": "Some starts went lower by distorting the host throughout the cell, and those forms weren't taken.", "r²SCAN": -2.0, "TASK": -3.0, "LAK": -2.0}, {"member": "Sb", "note": "Some starts went lower by distorting the host throughout the cell, and those forms weren't taken.", "r²SCAN": 2.0, "TASK": 1.0, "LAK": 2.0}, {"member": "Ta", "note": "Some starts went lower by distorting the host throughout the cell, and those forms weren't taken.", "r²SCAN": -1.0, "TASK": -1.0, "LAK": -1.0}, {"member": "W", "note": "In TASK and LAK it mixes so much with the band that its mass is rough.", "r²SCAN": -3.0, "TASK": -1.0, "LAK": -3.0}], "agreement": {"margin": 8.0, "all methods": {"on_each_member's_sign": {"agree": 0, "disagree": 0, "too_close_to_tell": 4}, "on_each_pair's_order": {"agree": 0, "disagree": 0, "too_close_to_tell": 6}}, "TASK against r²SCAN": {"on_each_member's_sign": {"agree": 0, "disagree": 0, "too_close_to_tell": 4}, "on_each_pair's_order": {"agree": 0, "disagree": 0, "too_close_to_tell": 6}, "mean_difference": 0.0, "mean_absolute_difference_as_percent_of_the_mean_size": null, "mean_absolute_difference_in_changes_between_members_as_percent_of_their_mean_size": null}, "LAK against r²SCAN": {"on_each_member's_sign": {"agree": 0, "disagree": 0, "too_close_to_tell": 4}, "on_each_pair's_order": {"agree": 0, "disagree": 0, "too_close_to_tell": 6}, "mean_difference": 0.0, "mean_absolute_difference_as_percent_of_the_mean_size": null, "mean_absolute_difference_in_changes_between_members_as_percent_of_their_mean_size": null}}}]}